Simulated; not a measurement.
{"formula": "HfTiRu2H6", "space_group": "Amm2", "property": "relaxed structure and formation energy", "method": {"name": "r²SCAN", "program": "dft", "known_error": "On compounds other than oxides and halides in our tests, it missed measured formation enthalpies by 0.06 eV per atom and volumes by 1.6% on average. Its competing phases and elements may have used any of our builds. Put on one zero, their energies agreed within 0.13 meV per atom in nine of ten, but about one magnetic run in fifty ended in another state."}, "notes": ["A learned potential took the relaxation's first steps, and DFT finished it. No distortion of lower symmetry was looked for, except any that an order of spins or orbitals brings, so the crystal may be unstable against one.", "The values with spin–orbit coupling rest on a further run, with no atom moved and the spins started along c. All the others leave it out.", "The hull is built from a list of measured and predicted phases of these elements, in the same method. Most of those were relaxed by a learned potential and then loosely by DFT, which in a few left the potential's cell as it was.", "In our tests the cohesive energies of 22 transition metals missed by 0.4 eV per atom on average, and a compound carries its elements' errors in proportion.", "The states at the Fermi level are averaged over about 0.1 eV.", "The formation energy leaves out zero-point energy, which matters with so much hydrogen.", "A label such as Ru1 counts that element's sites, in the structure's order.", "Our list of phases has no other structure of this formula, so none was compared."], "caution": "Some of these results are doubtful; see the notes after them.", "values": {"formation_energy_eV_per_atom": -0.352, "energy_above_hull_meV_per_atom": 31, "cohesive_energy_eV_per_atom": 4.12, "band_gap_eV": 0.0, "states_at_fermi_level_per_eV_per_atom": 0.27, "unenhanced_sommerfeld_coefficient_mJ_per_K2_per_mol_of_atoms": 0.64, "density_g_per_cm3": 8.75, "volume_Å3_per_atom": 8.24, "magnetic_order": "antiferromagnetic", "kind_of_order_is_decided_in_this_method": false, "net_moment_μB_per_formula_unit": 0.0, "formation_energy_with_spin_orbit_eV_per_atom": -0.352, "band_gap_with_spin_orbit_eV": 0.0, "states_at_fermi_level_with_spin_orbit_per_eV_per_atom": 0.27, "dimensions_of_bonding": 3, "is_polar": true, "nearest_neighbours_Å": {"Ru–H": 1.67, "Ti–H": 2.14, "Hf–H": 2.2}, "neighbours": {"Hf": "9 H (4 at 2.20, 3 at 2.24 and 2 at 2.27 Å) and 7 Ru (2 at 2.86, 4 at 2.89 and 1 at 2.98 Å)", "Ti": "9 H at 2.14 to 2.25 Å and 7 Ru (2 at 2.79, 4 at 2.87 and 1 at 3.07 Å)", "Ru1": "4 H (2 at 1.67 and 2 at 1.78 Å), 2 Ru at 2.82 Å, 3 Hf (2 at 2.86 and 1 at 2.98 Å) and 4 Ti at 2.87 Å", "Ru2": "4 H (2 at 1.68 and 2 at 1.78 Å), 3 Ti (2 at 2.79 and 1 at 3.07 Å), 2 Ru at 2.82 Å and 4 Hf at 2.89 Å", "H1": "2 Ru at 1.78 Å (180° apart), 1 Hf at 2.24 Å and 2 Ti at 2.25 Å", "H2": "2 Ru at 1.78 Å (180° apart), 1 Ti at 2.14 Å and 2 Hf at 2.27 Å", "H3": "1 Ru at 1.68 Å, 1 Ti at 2.18 Å and 2 Hf at 2.20 Å", "H4": "1 Ru at 1.67 Å, 2 Ti at 2.16 Å and 1 Hf at 2.24 Å"}, "shortest_distances_of_other_pairs_Å": {"Hf–Ti": 3.44, "Hf–Hf": 3.57, "Ti–Ti": 3.57}, "lowest_mixture_of_other_formulas": [{"formula": "HfRuH3", "space_group": "Cmcm", "share_of_atoms": 0.5, "formation_energy_eV_per_atom": -0.423, "structure_is_from": "Alexandria"}, {"formula": "TiRu3H4", "space_group": "Pm-3m", "share_of_atoms": 0.267, "formation_energy_eV_per_atom": -0.235, "structure_is_from": "OQMD"}, {"formula": "TiH2", "space_group": "I4/mmm", "share_of_atoms": 0.2, "formation_energy_eV_per_atom": -0.544, "structure_is_from": "the Materials Project"}, {"formula": "H2", "share_of_atoms": 0.033}], "energy_above_that_mixture_meV_per_atom": 31}, "structure": {"cell": {"a": 4.431, "b": 3.566, "c": 10.435}, "sites": [["Hf", "2a", 0, 0, 0], ["Ti", "2b", 0.5, 0, 0.2525], ["Ru", "2a", 0, 0, 0.7144], ["Ru", "2b", 0.5, 0, 0.5468], ["H", "2a", 0, 0, 0.2146], ["H", "2b", 0.5, 0, 0.0471], ["H", "4c", 0.24, 0, 0.4299], ["H", "4c", 0.2801, 0, 0.8217]], "relaxed_in": "r²SCAN", "before_relaxation": {"source": "a calculated one, made by putting other elements into a structure from the Materials Project or the Crystallography Open Database and relaxing it with the learned potential PET-OMat", "space_group": "Amm2", "cell": {"a": 4.458, "b": 3.572, "c": 10.397}, "sites": [["Hf", "2a", 0, 0, 0], ["Ti", "2b", 0.5, 0, 0.2561], ["Ru", "2a", 0, 0, 0.7145], ["Ru", "2b", 0.5, 0, 0.549], ["H", "2a", 0, 0, 0.2131], ["H", "2b", 0.5, 0, 0.0516], ["H", "4c", 0.2348, 0, 0.4311], ["H", "4c", 0.2821, 0, 0.824]]}}, "notes_on_the_results": {"notes": ["Through its 9 H, Hf shares edges with 2 Hf, 6 Ti and 5 Ru, and corners with 2 Hf and 2 Ru. Through its 9 H, Ti shares edges with 6 Hf, 2 Ti and 5 Ru, and corners with 2 Ti and 2 Ru. Through its 4 H, Ru1 shares edges with 1 Hf and 4 Ti, and corners with 2 Hf and 2 Ru (Ru–H–Ru 180°). Through its 4 H, Ru2 shares edges with 4 Hf and 1 Ti, and corners with 2 Ti and 2 Ru (Ru–H–Ru 180°).", "The formation energy is relative to hcp Hf, ω-Ti (lower in r²SCAN than its usual form), hcp Ru and H₂ molecules.", "The magnetic order is undecided, since the lowest states are too close to rank with confidence. DFT often gives a metal weak moments that the real one lacks, so this one's may not be real.", "Its electrons could fill whole bands, but these overlap the next by at least 1.69 eV."]}, "run_times": {"relaxation_and_ground_state": ["The learned potential PET-MAD, first guess at the structure, which DFT may not use (10 atoms): 14 s on 4 vCPUs (Intel Xeon).", "r²SCAN single point, 4 runs (10 atoms): from 11 s (420 k-points, light settings) to 21 s (120 k-points, spin-polarised) on 4 vCPUs (Intel Xeon), summing to 71 s.", "r²SCAN single point, 8 runs (spin-polarised): from 13 s (20 atoms, 210 k-points, light settings) to 38 s (20 atoms, 576 k-points) on 16 vCPUs (Intel Xeon), summing to 3.6 min.", "r²SCAN relaxation, 4 runs (10 atoms, spin-polarised): from 20 s (480 k-points, 7 steps) to 94 s (1,050 k-points, 6 steps) on 16 vCPUs (Intel Xeon), summing to 3.2 min.", "r²SCAN single point with band energies (20 atoms, 576 k-points, bands at 246 k-points, spin-polarised): 46 s on 16 vCPUs (Intel Xeon).", "r²SCAN single point with density of states (20 atoms, 120 k-points, 960-point k-mesh for the density of states, spin-polarised): 37 s on 16 vCPUs (Intel Xeon).", "r²SCAN+SOC single point with density of states (20 atoms, 120 k-points, 960-point k-mesh for the density of states): 65 s on 16 vCPUs (Intel Xeon).", "Together these used 2.6 vCPU-hours."]}}